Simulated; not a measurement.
{"material": "A free film of monoclinic (P2₁/c) HfO2 with (-101) faces, 6 layers of cations thick, at its crystal's own lattice, bare", "series": ["A free film of monoclinic (P2₁/c) HfO2 with (-101) faces, at its crystal's own lattice, bare. What changes is the thickness.", "A free film of HfO2 with faces that come from the fluorite cube's {110}, 6 layers of cations thick, at its crystal's own lattice, bare. What changes is the phase and its face.", "A free film of a compound in the phase monoclinic (P2₁/c) with (-101) faces, 6 layers of cations thick, at its crystal's own lattice, bare. What changes is the compound."], "method": "Plane-wave PAW DFT in VASP 6.6.1, with static nuclei and a 600 eV cutoff, on a neutral periodic film of Hf12O24 with 14 Å of vacuum and a dipole correction. It was cut from the crystal's r²SCAN+rVV10 structure (indexed on a cell of 5.087, 5.183 and 5.249 Å at 90.0°, 99.3° and 90.0°), with a face of 5.183 × 6.693 Å at 90.0°. Energies are on a 2×1 k-mesh that is shifted off Γ. Levels are on a 2×2 one with Γ, which can miss a band's edge, and so are HSE06's energies, as differences from r²SCAN+rVV10's. One-shot HSE06 is HSE06's energy and levels on r²SCAN+rVV10's orbitals, without self-consistency. There is no vibrational energy, substrate or electrode. The learned potential PET-MAD, with an electrostatic term of ours, relaxed 390 arrangements of a face on 2 cuts of the crystal, with the inside held, and then 24 whole films. It also relaxed 6 starts made from the forms that like films take at another thickness or strain, in a smaller cell or in a like compound. With steps from PET-MAD, r²SCAN+rVV10 relaxed 1 structure. No larger cell was searched, and no other phase unless this film or a like one fell into it. Every atom was free, with no symmetry. The other functionals' values are single points on that structure and on its crystal's. By our own marks, a film keeps its phase if at most a twentieth of its middle layers' bonds break, as few are new, and as vectors they lie within 0.42 Å of the crystal's on average. A bond that moves by over 1.2 Å counts as broken.", "known_errors": ["r²SCAN+rVV10's bare surface energies, as means over Wulff shapes, against 17 measured on oxides, nearly all by calorimetry on powders: 28% off on average (our mark is 25%), and 7 are too large in size; the changes between them are 79% off (mark 50%), and 37 of 49 go the right way. This missed our marks. The measurements disagree too: monoclinic ZrO2 has 3.45 J/m² by its heat of solution (Radha et al., 2009), and 1.93 by that of adsorbing water (Drazin and Castro, 2015).", "r²SCAN+rVV10's shifts of the outer atoms, against 18 from diffraction on TiO2, Al2O3, MgO and ZnO: 64% off on average (our mark is 40%), and 12 are too large in size; 16 of 18 have the right sign. This missed our marks.", "The crystals' ionisation energies in HSE06, one-shot or self-consistent, against 9 from photoemission on oxides and GaN: 7% off on average (our mark is 10%), and 3 are too large in size; the changes between them are 71% off (mark 50%), and 24 of 27 go the right way. This missed our marks.", "A search with twice the effort, from another seed, found a lower form, by over 0.02 J/m², in 0 of 40 bare films that keep their phase. The largest gain was 0.00 J/m², or 0% of their mean surface energy.", "The records give the forms so found, but a film with no such start may have missed as much.", "In PBEsol, Quantum ESPRESSO's energies for each area differ from VASP's by 1.1% on average, in 82 of our bare films.", "On average over the 348 of our bare HfO2 films that had both, one-shot HSE06 differs from self-consistent HSE06 by 0.3% in the energy for each area, +0.05 eV (+0.6%) in the ionisation energy and +0.13 eV (+2.5%) in the gap.", "Another code, our DFT code, with its own PAW files, puts the polar, antipolar and tetragonal crystals' r²SCAN+rVV10 energies over the monoclinic's within 2.1 meV per cation of VASP's, and within 3.5%."], "thickness_at_the_crystal's_density_nm": 1.18, "r²SCAN+rVV10_phase": "Of the 50 bonds that its middle has as cut, it has broken 0, and it has made 0 new. As vectors they lie 0.24 Å from the crystal's. The coordination there is 7.0. So it keeps its phase.", "energies": {"about": "The film's energy over that of its crystal, for the area of its two faces, so it's their mean.", "surface_energy_J_per_m2": {"r²SCAN+rVV10": 1.788, "r²SCAN": 1.584, "PBEsol": 1.442, "LDA": 1.606, "one-shot HSE06": 1.448, "HSE06": 1.443, "spread_as_percent_of_the_main_value": 19}, "the_compound's_usual_phase": "monoclinic (P2₁/c)", "the_film's_energy_over_that_phase's_crystal_meV_per_cation": {"r²SCAN+rVV10": 645.1, "r²SCAN": 571.6, "PBEsol": 520.2, "LDA": 579.7, "one-shot HSE06": 522.5, "HSE06": 520.8}}, "r²SCAN+rVV10_stress": {"about": "The film's stress beyond its crystal's, as the mean of its two faces. It's positive where a face would shrink, and x is along the cell's first axis.", "surface_stress_N_per_m": {"xx": -4.14, "yy": 1.46, "xy": -0.02}}, "levels_eV": {"the_top's_vacuum_over_the_bottom's": {"r²SCAN+rVV10": 0.0, "r²SCAN": 0.0, "PBEsol": 0.0, "LDA": 0.0, "HSE06": 0.0}, "about_the_edges": "Against the vacuum beside each face. The film's own edges are its last filled and first empty levels, wherever in the film they lie. The crystal's edges are those of the bulk, placed by the mean potential at the middle layers' cations, so they leave out surface states and confinement.", "the_film's_own_edges": {"r²SCAN+rVV10": {"top": {"ionisation_energy": 6.79, "electron_affinity": 2.0}, "bottom": {"ionisation_energy": 6.79, "electron_affinity": 2.0}, "gap": 4.79}, "one-shot HSE06": {"top": {"ionisation_energy": 7.55, "electron_affinity": 1.51}, "bottom": {"ionisation_energy": 7.55, "electron_affinity": 1.51}, "gap": 6.04}, "HSE06": {"top": {"ionisation_energy": 7.49, "electron_affinity": 1.55}, "bottom": {"ionisation_energy": 7.49, "electron_affinity": 1.55}, "gap": 5.94}}, "the_crystal's_edges": {"r²SCAN+rVV10": {"top": {"ionisation_energy": 6.82, "electron_affinity": 2.26}, "bottom": {"ionisation_energy": 6.82, "electron_affinity": 2.26}, "gap": 4.55}, "one-shot HSE06": {"top": {"ionisation_energy": 7.55, "electron_affinity": 1.8}, "bottom": {"ionisation_energy": 7.55, "electron_affinity": 1.8}, "gap": 5.76}, "HSE06": {"top": {"ionisation_energy": 7.49, "electron_affinity": 1.83}, "bottom": {"ionisation_energy": 7.49, "electron_affinity": 1.83}, "gap": 5.66}}}, "r²SCAN+rVV10_structure": {"about": "Coordinations are Hoppe's effective ones, with their weighted bond lengths. An anion's charge is Bader's, with its hydrogens'. A face's anions are those down to 1.2 Å under its outer layer of cations.", "space_group_within_0.05_A": "P2_1", "its_cut_leaves_two_like_faces": true, "the_crystal": {"coordination": 6.8, "bond_A": 2.125, "bader_charge_e": 2.65, "anions": ["4 O on 3 cations at 2.08 Å, -1.30 e", "4 O on 4 cations at 2.19 Å, -1.35 e"]}, "layers_of_cations_from_the_top": {"coordination": [4.8, 6.8, 7.1, 7.0, 6.8, 4.8], "bond_A": [2.029, 2.12, 2.146, 2.145, 2.12, 2.029], "bader_charge_e": [2.57, 2.63, 2.66, 2.66, 2.63, 2.57]}, "spacings_between_them_A": [1.713, 1.814, 2.035, 1.813, 1.714], "their_changes_from_the_crystal's_percent": [-13.0, -7.8, 3.4, -7.9, -12.9], "each_face's_anions_and_any_foreign_ones_inside": {"top": ["1 O on 2 cations at 1.99 Å, -1.28 e", "3 O on 3 cations at 2.09 Å, -1.30 e"], "bottom": ["1 O on 2 cations at 1.99 Å, -1.28 e", "3 O on 3 cations at 2.09 Å, -1.30 e"]}, "cell_A": [[5.183, 0.0, 0.0], [0.0, 6.693, 0.0], [0.0, 0.0, 25.1]], "fractional_positions": {"O": "0.0195 0.3611 0.7211; 0.7559 0.9005 0.6975; 0.2315 0.8555 0.6856; 0.6034 0.5806 0.6558; 0.7269 0.1761 0.6227; 0.0918 0.5024 0.6183; 0.2533 0.1266 0.6128; 0.8779 0.8552 0.5853; 0.4015 0.7098 0.5665; 0.7543 0.4186 0.5413; 0.2450 0.3529 0.5276; 0.6311 0.0922 0.5024; 0.1310 0.9436 0.4976; 0.7449 0.6830 0.4725; 0.2543 0.6173 0.4587; 0.9015 0.3262 0.4336; 0.3778 0.1810 0.4147; 0.7532 0.9095 0.3872; 0.5921 0.5336 0.3817; 0.2269 0.8599 0.3773; 0.1033 0.4555 0.3442; 0.7315 0.1807 0.3144; 0.2559 0.1356 0.3026; 0.5190 0.6751 0.2789", "Hf": "0.9657 0.6215 0.6839; 0.0057 0.1133 0.6782; 0.5215 0.8835 0.6278; 0.4624 0.4031 0.5978; 0.9584 0.1378 0.5464; 0.0400 0.6493 0.5347; 0.5399 0.3866 0.4653; 0.4584 0.8982 0.4536; 0.9624 0.6331 0.4023; 0.0213 0.1526 0.3722; 0.5056 0.9229 0.3218; 0.4656 0.4146 0.3161"}}, "run_times": ["a crystal's r²SCAN+rVV10 relaxation in VASP, with steps from PET-MAD, 3 runs (12 to 24 atoms): 415 to 482 s each on 16 vCPUs (AMD EPYC).", "a search of the faces with the learned potential PET-MAD, 3 runs (36 atoms): 99 to 213 s each on 16 vCPUs (AMD EPYC).", "a film's r²SCAN+rVV10 relaxation in VASP, with steps from PET-MAD (36 atoms): 834 s on 16 vCPUs (AMD EPYC).", "relaxations with the learned potential PET-MAD, 2 runs (36 atoms): 16 to 38 s each on 8 vCPUs (AMD EPYC).", "a film's single points in VASP, in r²SCAN+rVV10, r²SCAN, PBEsol and the LDA, with Bader's charges by critic2 (36 atoms): 359 s on 16 vCPUs (Intel Xeon).", "a film's one-shot HSE06 single point in VASP, after one in r²SCAN+rVV10 (36 atoms): 425 s on 16 vCPUs (AMD EPYC).", "a film's HSE06 single point in VASP, after one in r²SCAN+rVV10 (36 atoms): 1,385 s on 32 vCPUs (AMD EPYC).", "a crystal's single points in VASP, in r²SCAN+rVV10, r²SCAN, PBEsol and the LDA, with Bader's charges by critic2 (12 atoms): 165 s on 8 vCPUs (Intel Xeon).", "a crystal's one-shot HSE06 single point in VASP, after one in r²SCAN+rVV10, 2 runs (12 atoms): 103 to 135 s each on 8 vCPUs (AMD EPYC, Intel Xeon).", "a crystal's HSE06 single point in VASP, after one in r²SCAN+rVV10 (12 atoms): 998 s on 16 vCPUs (AMD EPYC).", "a crystal's single points in VASP, in r²SCAN+rVV10, r²SCAN, PBEsol and the LDA, with Bader's charges by critic2 (12 atoms): 176 s on 16 vCPUs (AMD EPYC).", "a crystal's HSE06 single point in VASP, after one in r²SCAN+rVV10 (12 atoms): 583 s on 32 vCPUs (AMD EPYC).", "a crystal's r²SCAN+rVV10 relaxation in VASP, with steps from PET-MAD, 6 runs (12 atoms): 264 to 519 s each on 8 vCPUs (AMD EPYC)."]}